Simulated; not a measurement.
{"formula": "ScGa2Ge", "space_group": "P4/mmm", "property": "Bader charges", "method": {"name": "r²SCAN, with Bader's analysis of the density", "program": "our DFT code", "known_error": "In our tests on over 100 crystals, our DFT code's and VASP's mean charges of an element differed by 0.01 e in the median, and by about 0.3 e at most, in perchlorates, where our DFT code's match a calculation with all the electrons."}, "notes": ["A Bader charge is not an oxidation state: in a salt it's usually smaller, and in an alloy it also counts how the atoms share the space.", "Our own script averages the atoms' charges, and gives any maximum of the density on a bond between two like atoms of a non-metal or metalloid to those atoms.", "Electrons between the atoms, as in an electride, count as an atom's unless the density has a maximum there."], "structure": {"cell": {"a": 4.002, "c": 4.333}, "sites": [["Sc", "1a", 0, 0, 0], ["Ga", "2e", 0, 0.5, 0.5], ["Ge", "1c", 0.5, 0.5, 0]], "relaxed_in": "r²SCAN", "starting_structure": "a calculated one from the Alexandria database"}, "values": {"mean_charges_e": {"Sc": 1.45, "Ga": -0.32, "Ge": -0.8}, "mean_basin_volumes_Å3": {"Sc": 11.2, "Ga": 18.4, "Ge": 21.4}}, "ground_state": {"method": "r²SCAN", "program": "our DFT code", "energy_above_hull_meV_per_atom": 61, "magnetic_order": "none"}, "run_times": {"this_property": ["Our DFT code, r²SCAN single point with Bader charges (4 atoms, 3,042 k-points): 18 s on 4 vCPUs (AMD EPYC)."]}}